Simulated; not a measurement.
{"fragment": "AlH(CH3)2Cl", "formula": "AlC2H7Cl", "face": "CoAl(110)", "about": "Part of a network of reactions for the thermal atomic layer deposition of CoAl on itself. The slab was cut from the crystal at rev-vdW-DF2's lattice (a = 2.839 Å), and is 6.2 Å thick, with its lowest 50% of atoms held and Al and Co outermost. It's the face that NiAl and RhAl have lowest in rev-vdW-DF2, and its surface energy is 5% above that of CoAl's own lowest, (210), at the middle of the film's range of chemical potentials. In rev-vdW-DF2's tests of this slab with Cl, CO and an adatom, a finer k-mesh than the energies' moved an energy of adsorption by up to 0.02 eV (0.8%), a wider cell (where the site was the same) by 0.006 eV (0.3%), and more held layers by 0.04 eV (1.9%), where the percentages are of those energies' mean size. The clean slab has no moment in rev-vdW-DF2, but r²SCAN+rVV10 has a magnetic state that is 41 meV an atom lower, which isn't used.", "method": "Plane-wave PAW DFT. rev-vdW-DF2 made the structures and vibrations, from starts that learned potentials proposed, and r²SCAN+rVV10, optB88-vdW and RPBE are single points on those structures. optB88-vdW is close kin to rev-vdW-DF2, so their agreement shows little, and RPBE has no dispersion, so it binds large fragments too weakly. A star marks what is adsorbed. Each fragment is alone in its cell on a clean face, where a film that grows is crowded and rough. Energies are electronic, with no zero-point energy unless they say so. The slab is Al32Co32, with its lowest 32 atoms held, in a cell of 0.91 nm² by 25 Å, with a dipole correction. Its k-mesh is 2×2 shifted for structures and 3×3 shifted for energies, which are extrapolated from a Gaussian smearing of 0.2 eV. Each energy had a search for lower electronic states. rev-vdW-DF2's also tested for a magnet, and the other methods have spin only where it found one. Free molecules and solids were relaxed in rev-vdW-DF2 too, in cells and meshes of their own, and each method has one cutoff for them and the slab. Atoms count as bonded within 1.22 times the sum of their covalent radii plus 0.1 Å, and hollows of different stacking aren't told apart. Wavenumbers are with the slab held still, so by the reduced mass the stretch of a bond to one of its atoms is too low, by up to about half where that atom is much the lighter.", "search": "The learned potential PET-MAD relaxed 112 starts, which were made by docking it at random sites. It then tried 64 changes to the lowest. Another learned potential relaxed 144 more starts. DFT relaxed 6 of the proposed structures. Its state came from none of those searches' starts, but from a second search or a saddle's descent.", "known_errors": ["Against 9 binding energies of H, O and small molecules on Ru, Rh and Ir, derived from measurements, the mean absolute error was 0.33 eV (29% of the mean size) in rev-vdW-DF2, 0.49 (43%) in r²SCAN+rVV10, 0.33 (29%) in optB88-vdW and 0.29 (25%) in RPBE. In rev-vdW-DF2, all of them were too strong. RPBE's error is mostly that of NH₃ and two alkanes, which it binds too weakly or not at all. In rev-vdW-DF2, 7 differences between them of over 0.2 eV (0.61 on average) were 25% off, and 100% had the right sign. So rev-vdW-DF2 missed our pass mark (0.2 eV and 25%, with differences under 50% off and 85% right in sign). Trends between faces are barely tested. No measured case had a halogen, a precursor or a large ligand, or was on Mo or a compound.", "In all 26 whole reactions that were checked against tabulated enthalpies (of metal halides, carbonyls and RuO₄), all four methods put the way from the gaseous precursor to the film too far uphill, by a mean 1.6 to 1.9 eV a molecule (47% to 57% of the mean size). Their spread doesn't show this error, and how it's shared among the steps is unknown.", "A random 75 early fragments were searched again, about three times as hard and from another seed. In rev-vdW-DF2 that found a state over 0.1 eV lower (3% of a mean formation energy) in 6 of them, by at most 0.8 eV. The larger ones among them had had about 50 to 65 starts on PET-MAD, where later ones have 112."], "first_starts_that_became_something_else_on_PET-MAD": {"Al(CH3)2Cl* + H*": 32, "Al(CH3)2* + Cl* + H*": 31, "AlH(CH3)Cl* + CH3*": 12, "AlH(CH3)2* + Cl*": 10, "others": 5}, "formation_energy_eV": {"reaction": "Al(solid) + 2 CH4(g) + HCl(g) → AlH(CH3)2Cl* + H2(g)", "rev-vdW-DF2": -1.76, "r²SCAN+rVV10": -2.06, "optB88-vdW": -1.95, "RPBE": -0.53, "range": "1.53 eV, 97% of their mean size (0.30 eV without RPBE)", "signs": "agree"}, "in_rev-vdW-DF2": {"bonded": "Al to 2 Al and 1 Co; Cl to 1 Co; H to 1 Co", "bonds_to_the_slab_Å": {"Al1–Co(s)": [2.54], "Al1–Al(s)": [3.08, 3.08], "Cl10–Co(s)": [2.32], "H11–Co(s)": [1.53]}, "own_bonds_Å": {"Al1–C2": 1.97, "Al1–C6": 1.97, "Al1–Cl10": 2.52, "Al1–H11": 1.97}, "bader_charge_e": -0.49, "bader_charges_e": {"Al1": 2.17, "C2": -0.7, "C6": -0.7, "Cl10": -0.71}, "work_function_eV": {"clean": 5.0, "with_it": 5.12}, "d_band_centre_of_the_bonded_atoms_when_clean_eV": -0.72, "largest_move_of_a_slab_atom_Å": 0.13, "wavenumbers_cm-1": "18i 46 78 92 107 109 127 130 143 177 208 224 358 551 563 606 649 661 699 763 1167 1172 1383 1386 1389 1397 1775 2902 2906 2973 2974 2990 2991", "poses_and_their_eV_above_it_on_the_structures_mesh": [["Al to 2 Al and 1 Co; Cl to 1 Co; H to 1 Co", 0.0], ["Al to 1 Co; Cl to 1 Co; H to 1 Al and 2 Co", 0.21]], "structure_Å": "Al1 0.00 0.00 2.34; C2 0.77 1.53 3.32; H3 1.28 1.19 4.24; H4 1.49 2.12 2.74; H5 -0.04 2.21 3.62; C6 -1.19 -1.24 3.31; H7 -0.71 -1.60 4.24; H8 -2.11 -0.71 3.60; H9 -1.49 -2.12 2.73; Cl10 2.05 -1.44 2.06; H11 -1.29 0.93 1.18; Al(s) 0.16 -1.88 -0.09; Al(s) 1.83 0.48 -0.09; Co(s) -0.60 0.43 -0.09; Co(s) 2.67 -1.88 -0.13"}, "doubts": ["Some of these results are doubtful; see the notes after them."], "notes_on_the_results": {"doubts": ["In DFT 3 of its 6 starts didn't stay whole, and the lowest of those became Al(CH3)Cl* + CH3* + H*, so this minimum may be a high and short-lived one, whose energy is no guide to how strongly the face binds it."]}, "run_times": ["a search for a fragment's poses with the learned potential PET-MAD (75 atoms): 575 s on 16 vCPUs (AMD EPYC).", "relaxations with a learned potential, and not DFT (75 atoms): 26 s on one shared H100.", "rev-vdW-DF2 relaxation of a slab, 7 runs (64 to 75 atoms): 17 to 370 s each on 16 vCPUs (AMD EPYC).", "rev-vdW-DF2 single point on a slab, with a search for lower electronic states, 3 runs (64 to 75 atoms): 11 to 241 s each on 16 vCPUs (AMD EPYC).", "r²SCAN+rVV10 single point on a slab, with a search for lower electronic states, 2 runs (64 to 75 atoms): 66 to 92 s each on 16 vCPUs (AMD EPYC).", "optB88-vdW single point on a slab, with a search for lower electronic states, 2 runs (64 to 75 atoms): 23 to 36 s each on 16 vCPUs (AMD EPYC).", "RPBE single point on a slab, with a search for lower electronic states, 2 runs (64 to 75 atoms): 18 to 23 s each on 16 vCPUs (AMD EPYC).", "rev-vdW-DF2 force constants of an adsorbate by finite differences in the DFT code, 2 runs (75 atoms): 239 to 364 s each on 16 vCPUs (AMD EPYC)."]}